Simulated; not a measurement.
{"formula": "Zr2Rh3Cu", "space_group": "P-3m1", "property": "electric field gradients and quadrupole couplings", "method": {"name": "r²SCAN", "program": "dft", "known_error": "In our tests on 74 crystals, 83 quadrupole couplings of various elements lay typically 10% from the measured ones, and within 25% four times in five, though small ones can be far off."}, "notes": ["The gradients are for atoms at rest. Vzz is the tensor's principal value of largest size. A coupling is the size of eQVzz/h, for the isotope's tabulated quadrupole moment Q (Stone, IAEA, INDC(NDS)-0833, 2021). A site's number counts its element's sites in the structure's order."], "caution": "Some of these results are doubtful; see the notes after them.", "structure": {"cell": {"a": 4.499, "c": 5.426}, "sites": [["Zr", "2d", "1/3", "2/3", 0.2007], ["Rh", "1a", 0, 0, 0], ["Rh", "2d", "1/3", "2/3", 0.6933], ["Cu", "1b", 0, 0, 0.5]], "relaxed_in": "r²SCAN", "starting_structure": "a guess, made by putting other elements into another crystal's structure, and relaxing or resizing it with learned potentials"}, "values": {"sites": {"Zr": {"Vzz_1e21_V_per_m2": 3.21, "asymmetry": 0.0, "isotope": "91Zr", "quadrupole_coupling_size_MHz": 13.6, "highest_NQR_line_MHz": 4.09}, "Rh1": {"Vzz_1e21_V_per_m2": -5.84, "asymmetry": 0.0}, "Rh2": {"Vzz_1e21_V_per_m2": 7.37, "asymmetry": 0.0}, "Cu": {"Vzz_1e21_V_per_m2": -0.39, "asymmetry": 0.0, "Vzz_axis": "along c (towards a neighbouring Rh)", "isotope": "63Cu", "quadrupole_coupling_size_MHz": 2.06, "highest_NQR_line_MHz": 1.03}}}, "ground_state": {"method": "r²SCAN", "program": "dft", "energy_above_hull_meV_per_atom": 0, "magnetic_order": "none"}, "notes_on_the_results": {"notes": ["At Cu, a coarser mesh of k-points changes the gradient by 9%.", "By Löwdin's projections, Cu's d orbitals hold 9.73 electrons, and dxy + dx²−y² − (dxz + dyz)/2 − dz² is +0.01, with z along the axis of Vzz. These counts move charge from anions to cations, so they compare only between sites with like neighbours, and to about 0.03 electron. A positive imbalance makes Vzz more positive, but uneven p orbitals, which aren't counted, often outweigh it.", "At Zr, Rh1 and Rh2, a coarser mesh of k-points may change the gradient by up to a quarter, or by 0.04 × 10²¹ V/m² where it is small."]}, "run_times": {"this_property": ["r²SCAN single point with electric field gradients (6 atoms, 3,888 k-points): 13 s on 16 vCPUs (AMD EPYC).", "r²SCAN single point with electric field gradients (6 atoms, 2,304 k-points): 32 s on 4 vCPUs (AMD EPYC).", "r²SCAN single point (6 atoms, 972 k-points): 16 s on 4 vCPUs (AMD EPYC).", "Together these used 6.7 vCPU-minutes."]}}